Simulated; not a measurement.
{"formula": "Mn2Si2O7", "space_group": "Cmcm", "property": "orbital make-up of the electronic states", "method": {"name": "r²SCAN+U (U = 1.7 eV on Mn), with Löwdin's projections of the states", "program": "our DFT code", "known_error": "In our tests on eleven compounds of Cr to Ni, VASP's U, which acts on other orbitals than our DFT code's, gave the d states 1 to 9 points more of the valence edge, in one made the lowest empty state another band's, and moved the d states' centre up by up to 0.4 eV and the anion's p down by up to 0.6 in the five where those were compared, while another choice of orbitals often changes a share by 10 to 60% of itself."}, "notes": ["Our DFT code projects the states on free atoms' orbitals, made orthogonal by Löwdin's method, and our own script averages over energy, so counts and shares are approximate.", "A shell's centre is the mean energy of the middle 80% of its filled states, over all its element's atoms, and its marks are the means around their 10% and 90% points. Its count includes its share of the bonds, so a formally empty shell has one too.", "What a shell has below the lowest energy that is counted, as in the 2s bands of N, O and F, is left out, so its count can be short.", "Energies are from the valence-band top, and states are counted down to −12 eV. A shell may have gaps between its marks, so its centre is a mean and needn't be a level. Weight in a distant band can pull a mark far out, and the centre too.", "The U lowers the filled states of the shell that it acts on and raises the empty ones, so these figures depend on its size.", "The shares of the highest filled and the lowest empty state are means over any states that are degenerate with them. Those within 0.3 eV can differ, since a flatter band nearby can outweigh that state.", "The rest of the states lies in shells that aren't named, such as most elements' outer s, or in no orbital, as between the atoms. Most metals' empty p shells aren't projected on, so their neighbours' counts and shares take in part of that weight.", "The remaining notes are on the crystal's structure and ground state.", "In our tests on oxides, the gap in r²SCAN with a U missed measured ones by 0.5 eV on average, and was about as often too wide as too narrow.", "r²SCAN+U can choose the wrong magnetic order, or give one to a crystal that really has none."], "caution": "The crystal's structure or ground state is in some doubt; see the notes after the results.", "structure": {"cell": {"a": 5.272, "b": 8.201, "c": 12.307}, "sites": [["Mn", "4a", 0, 0, 0], ["Mn", "4c", 0, 0.0312, 0.25], ["Si", "8f", 0, 0.3393, 0.6321], ["O", "4c", 0, 0.7619, 0.25], ["O", "8f", 0, 0.2177, 0.5332], ["O", "16h", 0.245, 0.0462, 0.1356]], "relaxed_in": "r²SCAN+U (U = 1.7 eV on Mn)", "starting_structure": "a calculated one from the Alexandria database"}, "values": {"filled_shells": {"Mn 3d": {"electrons_per_atom": 4.9, "centre_eV": -3.58, "lower_mark_eV": -5.9, "upper_mark_eV": -1.0}, "Si 3p": {"electrons_per_atom": 0.9, "centre_eV": -4.94, "lower_mark_eV": -6.9, "upper_mark_eV": -1.9}, "O 2p": {"electrons_per_atom": 5.1, "centre_eV": -3.45, "lower_mark_eV": -6.6, "upper_mark_eV": -1.0}}, "shares_within_0.3_eV_of_the_valence_band_top_percent": {"O 2p": 66, "Mn 3d": 29, "Si 3p": 1, "the rest": 3}, "shares_within_0.3_eV_of_the_conduction_band_bottom_percent": {"Mn 3d": 56, "O 2p": 32, "Si 3p": 3, "the rest": 9}, "shares_of_the_highest_filled_state_percent": {"O 2p": 77, "Mn 3d": 19, "Si 3p": 2, "the rest": 2}, "shares_of_the_lowest_empty_state_percent": {"Mn 3d": 58, "O 2p": 27, "Si 3p": 5, "the rest": 10}}, "ground_state": {"method": "r²SCAN+U", "program": "our DFT code", "energy_above_hull_meV_per_atom": 92, "magnetic_order": "antiferromagnetic"}, "notes_on_the_results": {"notes": ["The remaining notes are on the crystal's structure and ground state.", "The electrons with a U may settle in several states, and this is the lowest that a search found in this cell."]}, "run_times": {"this_property": ["Our DFT code, r²SCAN+U single point with density of states (44 atoms, 45 k-points, 420-point k-mesh for the density of states, spin-polarised): 2.6 min on 16 vCPUs (AMD EPYC)."]}}